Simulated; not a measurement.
{"formula": "Li2LaGdF8", "space_group": "I-4", "property": "orbital make-up of the electronic states", "method": {"name": "r²SCAN, with Löwdin's projections of the states", "program": "our DFT code", "known_error": "In our tests on 61 crystals, our DFT code and VASP agreed within 0.05 eV on a centre and 1 point on a share nine times in ten, but another choice of orbitals often changes a share by 10 to 60% of itself, and typically moves a centre by 0.1 eV, or by 0.3 for an early metal's d and 0.7 for a metal's p."}, "notes": ["Our DFT code projects the states on free atoms' orbitals, made orthogonal by Löwdin's method, and our own script averages over energy, so counts and shares are approximate.", "A shell's centre is the mean energy of the middle 80% of its filled states, over all its element's atoms, and its marks are the means around their 10% and 90% points. Its count includes its share of the bonds, so a formally empty shell has one too.", "What a shell has below the lowest energy that is counted, as in the 2s bands of N, O and F, is left out, so its count can be short.", "r²SCAN puts Gd's filled 4f states about 3 eV too high, and its empty ones too low.", "Energies are from the valence-band top, and states are counted down to −12 eV. A shell may have gaps between its marks, so its centre is a mean and needn't be a level. Weight in a distant band can pull a mark far out, and the centre too.", "The shares of the highest filled and the lowest empty state are means over any states that are degenerate with them. Those within 0.3 eV can differ, since a flatter band nearby can outweigh that state.", "The rest of the states lies in shells that aren't named, such as most elements' outer s, or in no orbital, as between the atoms. Most metals' empty p shells aren't projected on, so their neighbours' counts and shares take in part of that weight.", "The d shells of La and Gd are wide enough to take in part of the neighbours' states, so their weight in the filled states can be too high.", "The f shell of La is empty in the free atom, so its count is mixed in from other states, and its weight in the filled states depends much on the projection.", "These states are calculated without spin–orbit coupling, which would split Gd 4f.", "The remaining notes are on the crystal's structure and ground state.", "The gap of a halide in r²SCAN is typically 25 to 35% too narrow, by our tests.", "r²SCAN can choose the wrong magnetic order, or give one to a crystal that really has none."], "caution": "The crystal's structure or ground state is in some doubt; see the notes after the results.", "structure": {"cell": {"a": 5.263, "c": 11.291}, "sites": [["Li", "2a", 0, 0, 0], ["Li", "2c", 0, 0.5, 0.25], ["La", "2b", 0, 0, 0.5], ["Gd", "2d", 0, 0.5, 0.75], ["F", "8g", 0.1469, 0.2758, 0.9166], ["F", "8g", 0.1635, 0.7764, 0.3258]], "relaxed_in": "r²SCAN", "starting_structure": "a calculated one from the Alexandria database"}, "values": {"filled_shells": {"La 5d": {"electrons_per_atom": 0.9, "centre_eV": -2.1, "lower_mark_eV": -2.7, "upper_mark_eV": -1.0}, "La 4f": {"electrons_per_atom": 0.2, "centre_eV": -1.31, "lower_mark_eV": -2.2, "upper_mark_eV": -0.5}, "Gd 5d": {"electrons_per_atom": 0.9, "centre_eV": -2.11, "lower_mark_eV": -2.6, "upper_mark_eV": -1.2}, "Gd 4f": {"electrons_per_atom": 7.0, "centre_eV": -0.48, "lower_mark_eV": -1.5, "upper_mark_eV": -0.1}, "F 2p": {"electrons_per_atom": 5.6, "centre_eV": -1.33, "lower_mark_eV": -2.4, "upper_mark_eV": -0.4}}, "shares_within_0.3_eV_of_the_valence_band_top_percent": {"Gd 4f": 56, "F 2p": 42, "the rest": 1}, "shares_within_0.3_eV_of_the_conduction_band_bottom_percent": {"Gd 4f": 98, "F 2p": 1}, "shares_of_the_highest_filled_state_percent": {"Gd 4f": 55, "F 2p": 44, "the rest": 1}, "shares_of_the_lowest_empty_state_percent": {"Gd 4f": 99, "La 4f": 1}, "other_spins_edge_below_the_valence_band_top_eV": 0.27, "other_spins_edge_above_the_conduction_band_bottom_eV": 0.83, "top_and_bottom_have_opposite_spins": true}, "ground_state": {"method": "r²SCAN", "program": "our DFT code", "energy_above_hull_meV_per_atom": 25, "magnetic_order": "ferromagnetic", "kind_of_order_is_decided_in_this_method": false}, "notes_on_the_results": {"notes": ["The remaining notes are on the crystal's structure and ground state.", "The magnetic order is undecided, since the lowest states are too close to rank with confidence."]}, "run_times": {"this_property": ["Our DFT code, r²SCAN single point with density of states (12 atoms, 6×6×6 k-mesh, 12×12×12 k-mesh for the density of states, spin-polarised): 89 s on 16 vCPUs (Intel Xeon)."]}}